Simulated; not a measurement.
{"formula": "Zr3FeAu", "space_group": "Fmmm", "property": "magnetic ground state among collinear orders", "method": {"name": "r²SCAN", "program": "dft", "known_error": "On metals of V to Ni other than oxides and halides in our tests, it told rightly whether a magnet has a net moment or is an antiferromagnet in 82 of 96, made strong magnets' net moments 14% too large on average, and gave moments to 13 of 22 that have no magnetic order. Its competing phases and elements may have used any of our builds. Put on one zero, their energies agreed within 0.13 meV per atom in nine of ten, but about one magnetic run in fifty ended in another state."}, "notes": ["The moments are spins alone, and a site's is that within a sphere whose radius is about 0.4 of its atom's shortest bond.", "The values with spin–orbit coupling rest on a further run, with no atom moved and the spins started along c. All the others leave it out.", "r²SCAN puts the magnetic metals Cr, Fe and Co too low in energy beside many of their compounds, so one that has been made can seem unstable, most of all where that element is among its competing phases.", "Plain r²SCAN's moments in the antiferromagnetic metals that we tested were about right where the measured ones are large, but 1 to 2 μB too high where those are about 2 μB or less. Plain r²SCAN also gives moments, small or large, to many metals that have no magnetic order."], "caution": "Some of these results are doubtful; see the notes after them.", "values": {"magnetic_order": "antiferromagnetic", "kind_of_order_is_decided_in_this_method": false, "net_moment_μB_per_formula_unit": 0.0, "site_moments_μB": {"Fe": [0.42, -0.42]}, "with_spin_orbit": {"sizes_of_spin_moments_μB": {"Fe": 0.35}}, "without_it_on_the_same_k_points": {"sizes_of_spin_moments_μB": {"Fe": 0.4}}, "list_of_orders": [{"order": "the ground state's order (spins opposed in all of the Fe–Fe pairs at 2.89 Å and none at 7.48 Å)", "energy_meV_per_magnetic_atom": -0.1}, {"order": "parallel spins", "energy_meV_per_magnetic_atom": 0}, {"order": "spins opposed in all of the Fe–Fe pairs at 2.89 Å and all at 7.48 Å (0.2 μB on Fe)", "energy_meV_per_magnetic_atom": 0.3}, {"order": "no moments", "energy_meV_per_magnetic_atom": 0.4}]}, "structure": {"cell": {"a": 5.778, "b": 9.156, "c": 14.964}, "sites": [["Zr", "8i", 0, 0, 0.1947], ["Zr", "16m", 0, 0.1744, 0.3807], ["Fe", "8f", 0.25, 0.25, 0.25], ["Au", "8g", 0.2247, 0, 0]], "relaxed_in": "r²SCAN", "starting_structure": "a calculated one from the Alexandria database"}, "ground_state": {"method": "r²SCAN", "program": "dft", "energy_above_hull_meV_per_atom": 162}, "notes_on_the_results": {"notes": ["By their coarse meshes of k-points, the list's energies can be several meV off.", "The magnetic order is undecided, since the lowest states are too close to rank with confidence. The values are for one of them. Spins are opposed in all of the Fe–Fe pairs at 2.89 Å. The spins form alternating (110) layers, 2.4 Å apart. DFT often gives a metal weak moments that the real one lacks, so this one's may not be real.", "This is the lowest state found from 16 collinear starts. The list's distances and energies, per Fe, are from rougher runs with fewer k-points, on the structure relaxed from parallel spins. With the full k-points, and relaxed only where that promised a gain, this state lies 0.7 meV per Fe below parallel spins. Relaxing this order promised next to no gain, so its structure is the one to which the parallel start relaxed."]}}